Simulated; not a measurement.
{"formula": "Co3Ni12Al", "space_group": "P4/mmm", "property": "magnetocrystalline anisotropy and orbital moments", "method": {"name": "r²SCAN with spin–orbit coupling, in the projected form, by second variation, summed by tetrahedra, without the spins' canting", "program": "dft", "known_error": "On 20 ferromagnetic metals in our tests, given their measured structures and orders, it had the measured easy direction for 16 and the anisotropy constant within a factor of two for 10, but another order can reverse its sign. r²SCAN has no unique form for spins that can tilt. On 60 random magnets with small cells, in the DFT code but with smearing, older PAW data and coarser k-meshes, the spin–orbit part in its multicollinear form, which we trust less, differed from the projected form's by a median of 21%, and had the other sign for 6."}, "notes": ["The anisotropy field is 2K/M, the magnetic hardness is √(K/μ₀M²), and the bound on the energy product is for a coercivity as large as that field.", "The anisotropy is for 0 K, and includes the dipolar energy. We haven't tested the orbital moments against measurements.", "An element's sites are numbered as they come in the structure.", "The remaining notes are on the crystal's structure and ground state.", "r²SCAN puts the magnetic metals Cr, Fe and Co too low in energy beside many of their compounds, so one that has been made can seem unstable, most of all where that element is among its competing phases.", "r²SCAN can give a metal moments that are too large, or that the real one lacks, and can choose the wrong order."], "structure": {"cell": {"a": 3.488, "c": 14.093}, "sites": [["Co", "1a", 0, 0, 0], ["Co", "2g", 0, 0, 0.2486], ["Ni", "1c", 0.5, 0.5, 0], ["Ni", "1d", 0.5, 0.5, 0.5], ["Ni", "2h", 0.5, 0.5, 0.249], ["Ni", "4i", 0, 0.5, 0.1243], ["Ni", "4i", 0, 0.5, 0.3724], ["Al", "1b", 0, 0, 0.5]], "relaxed_in": "r²SCAN", "starting_structure": "a calculated one, made by putting other elements into a structure from the Materials Project or the Crystallography Open Database and relaxing it with the learned potential PET-OMat"}, "values": {"anisotropy_constant_MJ_per_m3": 0.44, "anisotropy_energy_meV_per_magnetic_atom": 0.034, "easy_axis": "c", "direction_is_clear_of_the_k_point_error": true, "anisotropy_field_T": 1.2, "magnetic_hardness_parameter": 0.8, "bound_on_the_energy_product_kJ_per_m3": 174, "spin_magnetisation_T": 0.93, "orbital_moments_μB": {"spins along c": {"Co1": 0.076, "Co2": 0.086, "Ni1": 0.052, "Ni2": 0.017, "Ni3": 0.057, "Ni4": 0.049, "Ni5": 0.037}, "spins along a": {"Co1": 0.08, "Co2": 0.086, "Ni1": 0.047, "Ni2": 0.028, "Ni3": 0.046, "Ni4": 0.047, "Ni5": 0.033}}}, "ground_state": {"method": "r²SCAN", "program": "dft", "energy_above_hull_meV_per_atom": 23, "magnetic_order": "ferromagnetic"}, "notes_on_the_results": {"notes": ["Spin–orbit coupling is added to the collinear state by second variation. In r²SCAN the spin moments within atomic spheres are Co1 2.08, Co2 2.07, Ni1 0.80, Ni2 0.49, Ni3 0.83, Ni4 0.81, Ni5 0.62, Al −0.04 μB. The magnetic atoms are taken to be those of Co1, Co2, Ni1, Ni3, Ni4 and Ni5.", "The easy axis is c. Spins at right angles to it, along a, cost 0.0337 meV per magnetic atom more, so K = 0.44 MJ/m³, to within about 0.02 from the k-points and how they are summed.", "In meV per magnetic atom, the energy along a less that along c is made of +0.0377 from spin–orbit coupling in second variation with smearing, −0.0003 from removing the smearing and −0.0037 from the dipolar fields between the atoms (without a sample's shape). Half the change in each element's spin–orbit energy is Co −0.0315, Ni +0.0689, Al −0.0001. That splits what two elements cause together equally between them, and would add up to the first part if second order were exact.", "Orbital moments are means over a site's atoms, projected on orthogonalised (Löwdin) atomic orbitals, in second variation, and positive where parallel to the atom's spin.", "The dipolar part is summed over the spin density of the run without spin–orbit coupling. It leaves out each atom's field on itself, taking an atom to be all the points that lie nearest to it.", "In its projected form, r²SCAN sees the spin density only along the direction that is being tested, so a tilt of the spins away from that direction has no exchange field. Symmetry lets the spins cant when they lie along some of these directions. The projected form leaves out the energy of that canting, which can exceed the whole anisotropy, and reverse its sign.", "The finest k-mesh has 2,904 points. The directions' energies are summed on it by tetrahedra, which have no smearing but converge more slowly with the k-mesh. The density, the spin and orbital moments and the elements' shares have a Gaussian smearing of 0.1 eV. The PAW data and the cutoff, of 561 eV, are the defaults of the DFT code."]}, "run_times": {"this_property": ["r²SCAN single point (16 atoms, 363 k-points, spin-polarised): 38 s on 8 vCPUs (Intel Xeon).", "NumPy and SciPy, dipolar sum over the spin density: 6 s on 8 vCPUs (Intel Xeon).", "r²SCAN single point with force-theorem magnetic anisotropy, continued from the converged state (16 atoms, 363 k-points, 2,904-point k-mesh for the non-self-consistent bands, spin-polarised): 6.2 min on 8 vCPUs (Intel Xeon).", "Together these used 56 vCPU-minutes."]}}